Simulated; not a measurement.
{"formula": "BaAl2GeS6", "space_group": "P1", "property": "Pockels effect", "method": {"name": "r²SCAN perturbation theory for χ⁽²⁾, the Raman tensors, the Born charges and the vibrations at Γ, in a clamped cell at 0 K and at low optical frequency", "program": "The DFT code, with our own scripts for combining those by Veithen, Gonze and Ghosez's formula", "known_error": "In our tests on ten bulk crystals with gaps over 1.5 eV in r²SCAN, a main entry was typically 16% from the measured one and 0.6 to 1.3 times it, but three or four times off against films of AlN and GaN, and other entries were rougher."}, "notes": ["r is in Voigt's notation, with x along a and y in the plane of a and b. Symmetry gives the entries that aren't listed, and all change sign in the inverted crystal.", "Each largest value is over all polarisations of the light and directions of the field. The field's sense, which isn't given, is the one that makes r positive, and its parts' signs follow that.", "A field E changes the refractive index n by −n³rE/2.", "The electrons' and the ions' parts are given for the six largest entries only.", "The remaining notes are on the crystal's structure and ground state.", "The gap in r²SCAN is typically 20 to 30% too narrow, by our tests."], "structure": {"cell": {"a": 6.237, "b": 6.273, "c": 6.379, "alpha": 99.54, "beta": 102.23, "gamma": 99.3}, "sites": [["Ba", "1a", 0, 0, 0], ["Al", "1a", 0.2039, 0.4771, 0.5888], ["Al", "1a", 0.4669, 0.6142, 0.1742], ["Ge", "1a", 0.6193, 0.1909, 0.4481], ["S", "1a", 0.1377, 0.5661, 0.2599], ["S", "1a", 0.2957, 0.1409, 0.5404], ["S", "1a", 0.4289, 0.7396, 0.8628], ["S", "1a", 0.5686, 0.2819, 0.1229], ["S", "1a", 0.7464, 0.8777, 0.4145], ["S", "1a", 0.8879, 0.4154, 0.7156]], "relaxed_in": "r²SCAN", "starting_structure": "a guess, made by putting other elements into another crystal's structure, and relaxing or resizing it with learned potentials"}, "values": {"largest_r_pm_per_V": 4.4, "largest_n3r_pm_per_V": 46.9, "largest_n3r_over_the_permittivity_along_the_field_pm_per_V": 3.88, "of_the_largest_r": {"light_polarised": "at θ = 78° from z and φ = 117° from x", "field": "at θ = 80° from z and φ = 122° from x", "electrons_part_pm_per_V": 2.41, "ions_part_pm_per_V": 1.99, "clamped_permittivity_along_the_field": 13.3, "vibrations_that_give_most": [{"frequency_cm-1": 54, "part_pm_per_V": 0.45, "kinetic_energy": "69% on Ba, 17% on S and 10% on Ge"}, {"frequency_cm-1": 174, "part_pm_per_V": 0.37, "kinetic_energy": "65% on S and 28% on Ge"}, {"frequency_cm-1": 127, "part_pm_per_V": 0.36, "kinetic_energy": "75% on S, 13% on Al and 12% on Ge"}]}, "of_the_largest_n3r_over_the_permittivity": {"light_polarised": "at θ = 29° from z and φ = −92° from x", "field": "at θ = 25° from z and φ = −97° from x", "refractive_index": 2.18, "r_pm_per_V": 4.12, "electrons_part_pm_per_V": 2.21, "ions_part_pm_per_V": 1.91, "clamped_permittivity_along_the_field": 11.0, "vibrations_that_give_most": [{"frequency_cm-1": 65, "part_pm_per_V": 0.88, "kinetic_energy": "69% on Ba and 19% on S"}, {"frequency_cm-1": 174, "part_pm_per_V": 0.38, "kinetic_energy": "65% on S and 28% on Ge"}]}, "r_pm_per_V": {"r33": 2.39, "r22": 2.16, "r11": 2.09, "r43": -1.89, "r21": -1.84, "r62": -1.61, "r61": 1.57, "r32": -1.53, "r12": 1.44, "r42": 1.29, "r23": 1.2, "r51": -1.08, "r41": -0.75, "r31": -0.59, "r52": -0.55, "r53": -0.54, "r63": -0.53, "r13": -0.53}, "electrons_parts_pm_per_V": {"r33": 0.72, "r22": 1.25, "r11": 1.74, "r43": -1.3, "r21": -0.93, "r62": -0.94}, "ions_parts_pm_per_V": {"r33": 1.67, "r22": 0.92, "r11": 0.35, "r43": -0.59, "r21": -0.91, "r62": -0.68}, "refractive_indices_for_light_polarised": {"at θ = 42° from z and φ = −124° from x": 2.17, "at θ = 73° from z and φ = 125° from x": 2.201, "at θ = 54° from z and φ = 22° from x": 2.241}}, "ground_state": {"method": "r²SCAN", "program": "dft", "energy_above_hull_meV_per_atom": 6, "magnetic_order": "none"}, "notes_on_the_results": {"notes": ["The electrons' response keeps r²SCAN's own gap, which is about 3.4 eV on its k-mesh, though a mesh can miss the band edges. The cell is clamped, as above its acoustic resonances, so the part that a piezoelectric strain adds is left out.", "The product n³r is largest for about the same light and field as r."]}, "run_times": {"this_property": ["r²SCAN DFPT Raman tensors and χ⁽²⁾ with their ground state (10 atoms, 3×3×3 k-mesh, 80-point k-mesh for the density and further k-points of its own for the field's response): 2.6 min on 16 vCPUs (Intel Xeon).", "r²SCAN DFPT Γ-point phonons, permittivity and Born charges with their ground state (10 atoms, 48 k-points, further k-points of its own for the field's response): 33 s on 16 vCPUs (AMD EPYC).", "Together these used 51 vCPU-minutes."]}}